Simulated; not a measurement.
{"formula": "CsNpTiTe5", "space_group": "Pmma", "property": "magnetic ground state among collinear orders", "method": {"name": "r²SCAN+rVV10", "program": "dft", "known_error": "On compounds of Ce, Yb and the actinides in our tests, it told rightly whether a magnet has a net moment or is an antiferromagnet in 29 of 41, and gave moments to 30 of 43 that have no magnetic order."}, "notes": ["The moments are spins alone, and a site's is that within a sphere whose radius is about 0.4 of its atom's shortest bond.", "A label such as Te2 counts that element's sites, in the structure's order.", "The values with spin–orbit coupling rest on a further run, with no atom moved and the spins started along c. All the others leave it out. A small change in an actinide's spin doesn't show that the coupling matters little.", "A partly filled 5f shell has several states in r²SCAN, and a calculation can end in one that is up to 0.1 eV per atom above the lowest, with another gap and another ranking of the magnetic orders. In our tests, r²SCAN's volumes for metals with moments on uranium, plutonium or americium ran from 6% too small to 15% too large.", "The moments on neptunium are the spins alone, without the orbital moment, which opposes the spin and is usually as large or larger. The real moments on neptunium, and their order, may be quite different, and in many such metals they vanish.", "DFT can miss strong correlation in the 5f bands of neptunium, so the real states at the Fermi level may be quite different.", "r²SCAN+rVV10 can give a metal moments that are too large, or that the real one lacks, and can choose the wrong order."], "caution": "Some of these results are doubtful; see the notes after them.", "structure": {"cell": {"a": 6.136, "b": 8.308, "c": 10.685}, "sites": [["Cs", "2e", 0.25, 0, 0.2135], ["Np", "2f", 0.25, 0.5, 0.6666], ["Ti", "2b", 0, 0.5, 0], ["Te", "2f", 0.25, 0.5, 0.2166], ["Te", "4h", 0, 0.2429, 0.5], ["Te", "4k", 0.25, 0.2583, 0.8936]], "relaxed_in": "r²SCAN+rVV10", "starting_structure": "a guess, made by putting other elements into another crystal's structure, and relaxing or resizing it with learned potentials"}, "values": {"magnetic_order": "antiferromagnetic", "kind_of_order_is_decided_in_this_method": false, "net_moment_μB_per_formula_unit": 0.0, "site_moments_μB": {"Np": [3.68, -3.68], "Ti": [0.07, -0.07, 0.0], "Te2": [0.07, -0.07, 0.0]}, "with_spin_orbit": {"sizes_of_spin_moments_μB": {"Np": 3.5}}, "without_it_on_the_same_k_points": {"sizes_of_spin_moments_μB": {"Np": 3.68}}, "list_of_orders": [{"order": "parallel spins", "energy_meV_per_magnetic_atom": 0}, {"order": "the ground state's order (spins opposed in half of the Np–Np pairs at 4.70 Å, all at 6.14 Å, half at 7.76 Å and none at 8.31 Å)", "energy_meV_per_magnetic_atom": 0.1}, {"order": "spins opposed in none of the Np–Np pairs at 4.70 Å, none at 6.14 Å, none at 7.76 Å and all at 8.31 Å", "energy_meV_per_magnetic_atom": 1.4}, {"order": "spins opposed in none of the Np–Np pairs at 4.70 Å, none at 6.14 Å, all at 7.76 Å and all at 8.31 Å", "energy_meV_per_magnetic_atom": 2.5}, {"order": "spins opposed in all of the Np–Np pairs at 4.70 Å, none at 6.14 Å, all at 7.76 Å and none at 8.31 Å", "energy_meV_per_magnetic_atom": 187}]}, "ground_state": {"method": "r²SCAN+rVV10", "program": "dft", "energy_above_hull_meV_per_atom": 0}, "notes_on_the_results": {"notes": ["By their coarse meshes of k-points, the list's energies can be several meV off.", "The magnetic order is undecided, since the lowest states are too close to rank with confidence. One of them has a net moment of 3.8 μB per formula unit, and the values are for another. Spins are opposed in half of the Np–Np pairs at 4.70 Å and in all at 6.14 Å. The spins form (100) layers 3.1 Å apart, two up and two down.", "This is the lowest state found from ten collinear starts. The list's distances and energies, per Np, are from rougher runs with fewer k-points, on the structure relaxed from parallel spins. With the full k-points, and relaxed only where that promised a gain, this state lies 0.8 meV per Np below parallel spins. Relaxing this order promised next to no gain, so its structure is the one to which the parallel start relaxed. The list leaves out further states, from +3.3 up."]}}